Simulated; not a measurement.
{"formula": "Cu2TiS3", "space_group": "C2/m", "property": "effective masses", "method": {"name": "r²SCAN without spin–orbit coupling or phonons, as the bare bands' conductivity masses, averaged over each edge's carriers at 300 K", "program": "The DFT code and BoltzTraP2 26.3.1"}, "notes": ["A carrier's mass is the harmonic mean over directions.", "The distance to the next band is the least at one k-point, among the states within 0.1 eV of the edge.", "Coordinates of k are in the reciprocal axes of the conventional cell.", "The remaining notes are on the crystal's structure and ground state.", "r²SCAN puts Cu's and Ag's filled d levels too high, so such a compound's gap is typically 0.6 to 1.1 eV too narrow, and can close."], "caution": "Some of these results are doubtful; see the notes after them.", "values": {"electron_mass_mₑ": 1.3, "electron_masses_by_direction_mₑ": {"along b": 0.8, "at 13° from [101]": 1.2, "at 29° from c": 8.3}, "electron_density_of_states_mass_mₑ": 2.6, "effective_density_of_conduction_states_at_300_K_per_cm3": 1e+20, "conduction_bottom_at": "zone-boundary point k = (0, 0, 0.5)", "distance_to_the_next_conduction_band_eV": 0.39, "hole_mass_mₑ": 0.89, "hole_masses_by_direction_mₑ": {"at 9° from the normal to the ab plane": 0.73, "along b": 0.89, "at 9° from a": 1.1}, "hole_density_of_states_mass_mₑ": 1.8, "effective_density_of_valence_states_at_300_K_per_cm3": 6.3e+19, "valence_top_at": "near k = (0, 0.14, 0)", "distance_to_the_next_valence_band_eV": 0.01}, "structure": {"cell": {"a": 17.871, "b": 3.605, "c": 6.39, "beta": 93.38}, "sites": [["Cu", "4i", 0.0383, 0, 0.1761], ["Cu", "4i", 0.2952, 0, 0.5455], ["Ti", "4i", 0.3513, 0, 0.946], ["S", "4i", 0.0917, 0, 0.8541], ["S", "4i", 0.2424, 0, 0.2132], ["S", "4i", 0.4179, 0, 0.6464]], "relaxed_in": "r²SCAN", "starting_structure": "a calculated one from the Alexandria database"}, "ground_state": {"method": "r²SCAN", "program": "dft", "energy_above_hull_meV_per_atom": 20, "magnetic_order": "none"}, "notes_on_the_results": {"notes": ["The gap of these bands, 0.41 eV, is well under HSE06's with spin–orbit coupling, 1.03, so their edges may be other states than the real ones, or have other shapes."], "on_the_method": {"known_error": "These bands' gap is far from HSE06's, which our tests don't cover, and a light band's mass can then be off by a factor of two or more."}}, "run_times": {"this_property": ["r²SCAN single point with band energies, 5 runs (12 atoms, 135 k-points): from 9 s (bands at 82 k-points) to 15 s (bands at 320 k-points) on 16 vCPUs (AMD EPYC), summing to 65 s.", "r²SCAN single point with band energies (12 atoms, 135 k-points, bands at 2 k-points): 13 s on 4 vCPUs (AMD EPYC).", "BoltzTraP2, band interpolation and Boltzmann transport (12 atoms, 7 bands, 596 irreducible k-points): 9 s on 4 vCPUs (AMD EPYC).", "Together these used 19 vCPU-minutes."]}}